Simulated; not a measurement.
{"formula": "Ba2Sr6Ir", "space_group": "Fm-3m", "property": "Bader charges", "method": {"name": "r²SCAN, with Bader's analysis of the density", "program": "our DFT code", "known_error": "In our tests on over 100 crystals, our DFT code's and VASP's mean charges of an element differed by 0.01 e in the median, and by about 0.3 e at most, in perchlorates, where our DFT code's match a calculation with all the electrons."}, "notes": ["A Bader charge is not an oxidation state: in a salt it's usually smaller, and in an alloy it also counts how the atoms share the space.", "Our own script averages the atoms' charges, and gives any maximum of the density on a bond between two like atoms of a non-metal or metalloid to those atoms.", "Electrons between the atoms, as in an electride, count as an atom's unless the density has a maximum there.", "The values leave out spin–orbit coupling."], "caution": "The crystal's structure or ground state is in some doubt; see the notes after the results.", "values": {"mean_charges_e": {"Ba": 0.4, "Sr": 0.39, "Ir": -3.17}, "mean_basin_volumes_Å3": {"Ba": 55.2, "Sr": 49.4, "Ir": 63.5}}, "structure": {"cell": {"a": 12.344}, "sites": [["Ba", "8c", 0.25, 0.25, 0.25], ["Sr", "24e", 0.2378, 0, 0], ["Ir", "4a", 0, 0, 0]], "relaxed_in": "r²SCAN", "starting_structure": "a calculated one from the Alexandria database"}, "ground_state": {"method": "r²SCAN", "program": "our DFT code", "energy_above_hull_meV_per_atom": 14, "magnetic_order": "ferromagnetic", "kind_of_order_is_decided_in_this_method": false}, "notes_on_the_results": {"notes": ["The remaining notes are on the crystal's structure and ground state.", "The magnetic order is undecided, since the lowest states are too close to rank with confidence. DFT often gives a metal weak moments that the real one lacks, so this one's may not be real."]}, "run_times": {"this_property": ["Our DFT code, r²SCAN single point with Bader charges (9 atoms, 6×6×6 k-mesh, spin-polarised): 4.9 min on 4 vCPUs (AMD EPYC)."]}}